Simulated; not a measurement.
{"formula": "Ni3VO4(AsO4)", "space_group": "C2/m", "property": "dielectric response", "method": {"name": "r²SCAN+U (U = 2.4 eV on Ni and 1 eV on V) finite displacements for the vibrations and the Born charges, by forces and Berry phases, and HSE06 perturbation theory for the electronic permittivity, at 0 K, in its magnetic order and averaged over that order's domains", "program": "dft", "known_error": "In our tests of this method on magnetic insulators in which HSE06 gave a value, most of them with a U, the electronic permittivity was typically 5% from the measured one (12 crystals, whose mean errors reached 10%), and the static one typically 7% (15, many measured at room temperature, whose mean errors reached 21%)."}, "notes": ["Perturbation theory here doesn't take r²SCAN with spin, so the electronic permittivity is HSE06's, on the same structure.", "The indices and the reflectance, at normal incidence, hold well below the gap and above the vibrations, and the polarisability is by Clausius and Mossotti's relation. A single permittivity is a mean over directions, and the single index and the reflectance follow from the mean electronic permittivity. The principal indices are listed lowest first, and the birefringence is their spread.", "Tensors have x along a and y in the plane of a and b, and a Born tensor is that of the atom at its site's listed position, with a row for each direction of the field. An element's sites are numbered in the structure's order.", "The listed frequencies are harmonic, at Γ and transverse, with each degenerate set given once. Stability away from Γ wasn't calculated.", "The remaining notes are on the crystal's structure and ground state.", "In our tests on oxides of divalent Mn or Ni, the gap in r²SCAN with a U was mostly too narrow, by up to 1.8 eV.", "r²SCAN+U can choose the wrong magnetic order, or give one to a crystal that really has none."], "structure": {"cell": {"a": 11.34, "b": 5.923, "c": 8.205, "beta": 89.98}, "sites": [["Ni", "2a", 0, 0, 0], ["Ni", "2d", 0, 0.5, 0.5], ["Ni", "8j", 0.1319, 0.2493, 0.7473], ["V", "4i", 0.377, 0, 0.8823], ["As", "4i", 0.1251, 0, 0.383], ["O", "4i", 0.0036, 0, 0.2509], ["O", "4i", 0.247, 0, 0.2647], ["O", "4i", 0.2493, 0, 0.771], ["O", "4i", 0.4987, 0, 0.2536], ["O", "8j", 0.1181, 0.2659, 0.9977], ["O", "8j", 0.1212, 0.2363, 0.4981]], "relaxed_in": "r²SCAN+U (U = 2.4 eV on Ni and 1 eV on V)", "starting_structure": "a calculated one from the Materials Project"}, "values": {"static_permittivity": 8.61, "electronic_permittivity": 4.27, "ionic_permittivity": 4.34, "refractive_index": 2.07, "principal_refractive_indices": [2.054, 2.061, 2.083], "birefringence": 0.029, "reflectance_below_the_gap": 0.121, "electronic_polarisability_Å3_per_formula_unit": 17.2, "static_permittivity_tensor": [[9.07, 0, -0.01], [0, 8.36, 0], [-0.01, 0, 8.38]], "electronic_permittivity_tensor": [[4.29, 0, 0.06], [0, 4.25, 0], [0.06, 0, 4.27]], "born_charges_e": [{"site": "Ni1", "mean": 2.41, "tensor": [[1.77, 0, 0.16], [0, 3.23, 0], [0.57, 0, 2.24]]}, {"site": "Ni2", "mean": 2.32, "tensor": [[1.74, 0, -0.3], [0, 2.81, 0], [-0.28, 0, 2.42]]}, {"site": "Ni3", "mean": 2.29, "tensor": [[2.52, -0.12, 0.05], [0.04, 2.04, 0.46], [-0.02, -0.01, 2.32]]}, {"site": "V", "mean": 3.99, "tensor": [[4.3, 0, 0.22], [0, 3.79, 0], [-0.16, 0, 3.88]]}, {"site": "As", "mean": 3.9, "tensor": [[3.98, 0, -0.1], [0, 3.65, 0], [0.22, 0, 4.06]]}, {"site": "O1", "mean": -2.0, "tensor": [[-2.33, 0, -0.69], [0, -1.53, 0], [-0.9, 0, -2.13]]}, {"site": "O2", "mean": -1.78, "tensor": [[-2.48, 0, 0.61], [0, -1.53, 0], [0.71, 0, -1.34]]}, {"site": "O3", "mean": -1.88, "tensor": [[-3.2, 0, -1.22], [0, -1.13, 0], [-1.03, 0, -1.3]]}, {"site": "O4", "mean": -2.07, "tensor": [[-2.78, 0, 1.24], [0, -1.15, 0], [1.27, 0, -2.29]]}, {"site": "O5", "mean": -1.75, "tensor": [[-0.9, -0.31, -0.03], [-0.29, -2.55, -1.26], [-0.14, -1.11, -1.8]]}, {"site": "O6", "mean": -1.8, "tensor": [[-1.23, 0.29, -0.01], [0.23, -2.05, -0.64], [0.03, -0.58, -2.11]]}], "infrared_active_frequencies_cm-1": [144, 147, 156, 173, 173, 180, 198, 202, 218, 229, 249, 255, 268, 292, 310, 319, 321, 325, 326, 336, 349, 349, 378, 392, 403, 436, 454, 462, 466, 486, 507, 653, 663, 787, 801, 808, 810, 833, 875], "permittivity_that_each_adds": [0.0, 0.02, 0.0, 0.0, 0.03, 0.02, 0.03, 0.0, 0.04, 0.01, 0.28, 0.35, 0.28, 0.48, 0.24, 0.0, 0.11, 0.13, 0.0, 0.03, 0.05, 0.07, 0.01, 0.14, 0.05, 0.08, 0.07, 0.11, 0.09, 0.11, 0.06, 0.36, 0.4, 0.32, 0.17, 0.05, 0.01, 0.07, 0.07], "other_optical_frequencies_cm-1": [124, 138, 153, 166, 179, 186, 187, 199, 215, 235, 253, 273, 293, 295, 314, 323, 331, 333, 351, 385, 399, 422, 441, 446, 468, 478, 494, 505, 660, 693, 782, 801, 803, 819, 827, 849], "highest_polar_longitudinal_frequency_cm-1": 924}, "ground_state": {"method": "r²SCAN+U", "program": "dft", "energy_above_hull_meV_per_atom": 0, "magnetic_order": "antiferromagnetic"}, "notes_on_the_results": {"notes": ["Of the 4.34 that the ions add to the mean permittivity, 0.48 comes from the vibration at 292 cm⁻¹ (kinetic energy 60% Ni and 32% O), 0.40 from that at 663 cm⁻¹ (81% O and 10% As) and 0.36 from that at 653 cm⁻¹ (74% O and 21% V). The lowest vibration that adds 0.1 or more is at 249 cm⁻¹ (57% Ni, 29% O and 13% As), and adds 0.28. The polar vibrations' mean frequency, weighted by what each adds and taken over inverse squares, is 354 cm⁻¹. That leaves out those under 198 cm⁻¹, which together add only 0.08.", "The lowest optical vibration's kinetic energy is 51% Ni, 20% O, 20% As and 10% V, and the highest one's 76% O and 19% V.", "The structure's symmetry forbids piezoelectricity.", "For comparison, the crystal was relaxed again and calculated wholly in PBEsol, with a U of 6.2 eV on Ni and 2.4 eV on V. Its volume there is 0.2% larger. Its gap on the k-mesh is then 2.85 eV. That gives a mean electronic permittivity of 4.76 and a static one of 9.31, with the lowest vibration at 119 cm⁻¹. That relaxation, and any run in PBEsol with phonons or Berry phases, count in this record's times, but not in its values."]}, "run_times": {"this_property": ["r²SCAN+U finite-difference Γ-point phonons with their ground state (52 atoms, 36 k-points, spin-polarised): 2.3 h on 16 vCPUs (Intel Xeon).", "r²SCAN+U single point with Berry-phase polarisation, 79 runs (52 atoms, 45 k-points, spin-polarised): 59 s to 5.0 min each on 16 vCPUs, summing to 2.9 h.", "HSE06 single point (52 atoms, 12 k-points, spin-polarised): 2.2 min on 16 vCPUs (Intel Xeon).", "HSE06 DFPT permittivity and Born charges with their ground state (52 atoms, 12 k-points, further k-points of its own for the field's response, spin-polarised): 16 min on 32 vCPUs (AMD EPYC).", "PBEsol+U single point, 2 runs (52 atoms, spin-polarised): 18 s (24 k-points) and 61 s (80 k-points) on 16 vCPUs.", "PBEsol+U relaxation (52 atoms, 24 k-points, spin-polarised, 5 steps): 64 s on 16 vCPUs (Intel Xeon).", "PBEsol+U single point with band energies, 2 runs (52 atoms, 80 k-points, spin-polarised): 2.0 min (bands at 53 k-points) and 2.8 min (bands at 46 k-points) on 16 vCPUs (Intel Xeon).", "PBEsol+U DFPT Γ-point phonons, permittivity and Born charges with their ground state (52 atoms, 36 k-points, further k-points of its own for the field's response, spin-polarised): 76 min on 16 vCPUs (AMD EPYC).", "Together these used 115 vCPU-hours."]}}